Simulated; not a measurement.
{"formula": "Nb2Se3", "space_group": "P2_1/m", "property": "band gap", "method": {"name": "HSE06, without phonons or spin–orbit coupling", "program": "dft", "known_error": "In our tests HSE06 closed several narrow gaps, of up to 0.3 eV, and an optical one of 0.75 eV. A zero can also be false where the real crystal has a lower symmetry."}, "notes": ["The calculation keeps the crystal's symmetry, so it could miss a gap that needs orbitals or charges to order, or atoms to pair."], "structure": {"cell": {"a": 6.599, "b": 3.472, "c": 9.295, "beta": 104.2}, "sites": [["Nb", "2e", 0.1149, 0.25, 0.1342], ["Nb", "2e", 0.3216, 0.25, 0.5022], ["Se", "2e", 0.5251, 0.25, 0.2981], ["Se", "2e", 0.7303, 0.25, 0.0121], ["Se", "2e", 0.9667, 0.25, 0.6578]], "relaxed_in": "r²SCAN", "starting_structure": "a measured one from the Crystallography Open Database"}, "values": {"band_gap_eV": 0.0}, "measured": ["Measured: band gap 0 eV (a metal, no gap)."], "ground_state": {"method": "r²SCAN", "program": "dft", "energy_above_hull_meV_per_atom": 38, "band_gap_eV": 0.0, "magnetic_order": "none"}, "run_times": {"this_property": ["HSE06 single point with band energies (10 atoms, 80 k-points, bands at 11 k-points): 3.7 min on 16 vCPUs (AMD EPYC).", "HSE06 single point (10 atoms, 80 k-points): 86 s on 16 vCPUs (Intel Xeon).", "Together these used 82 vCPU-minutes."]}}